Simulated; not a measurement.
{"formula": "CsGaTe2", "space_group": "C2/c", "property": "surface energy and band edges", "of": {"face": "(1 1 -1)", "terminations": ["Te, with Cs at 0.12 Å and Cs at 0.91 Å beneath it as cut", "Cs2Te2, with 2 Ga at 0.61 Å beneath it as cut"]}, "method": {"name": "r²SCAN+rVV10 on a slab", "program": "dft"}, "notes": ["The cut breaks 11.4 Cs–Te (3.80 to 4.22 Å) and 1.3 Ga–Te (2.65 Å) bonds per nm², for the two new faces together.", "The slab's two sides differ, so its energy and stress are their means, and any pair of numbers is in the order of the terminations.", "The slab is bare and stoichiometric. A learned potential (PET-OMat) chose its cut.", "The values leave out spin–orbit coupling.", "The remaining notes are on the crystal's structure and ground state.", "The gap in r²SCAN+rVV10 is typically 20 to 30% too narrow, by our tests.", "With spin–orbit coupling a gap in r²SCAN+rVV10 is usually too narrow, so it needn't be nearer the real one than the gap without."], "caution": "Some of these results are doubtful; see the notes after them.", "values": {"mean_surface_energy_J_per_m2": null, "ionisation_energy_eV": null, "electron_affinity_eV": null}, "structure": {"cell": {"a": 11.857, "b": 11.857, "c": 17.959, "beta": 99.49}, "sites": [["Cs", "8f", 0.0375, 0.1872, 0.4001], ["Cs", "8f", 0.2143, 0.4374, 0.1067], ["Ga", "8f", 0.1038, 0.1887, 0.6703], ["Ga", "8f", 0.1438, 0.4365, 0.8291], ["Te", "4e", 0, 0.4259, 0.25], ["Te", "4e", 0, 0.9485, 0.25], ["Te", "8f", 0.0433, 0.313, 0.9213], ["Te", "8f", 0.2077, 0.0622, 0.5802], ["Te", "8f", 0.2388, 0.1875, 0.2503]], "relaxed_in": "r²SCAN+rVV10", "starting_structure": "a measured one from the Crystallography Open Database", "slab": {"atoms": 96, "thickness_A": 23.7, "surface_cell": {"a": 8.38, "b": 18.91, "gamma": 83.6}}}, "ground_state": {"method": "r²SCAN+rVV10", "program": "dft", "energy_above_hull_meV_per_atom": 0, "magnetic_order": "none"}, "notes_on_the_results": {"notes": ["As cut, the slab has an electric field inside, from a polar cut or from charge that passes between its sides, and it wasn't relaxed. Another termination of this face needn't have one. Such a field tilts a slab's levels, and makes its energy depend on its thickness. So its figures are unreliable, and none is given as a value.", "The remaining notes are on the crystal's structure and ground state.", "Only estimates put some other structures of this formula higher, so one may still be lower. They rest partly on a stored DFT result in the DFT code's r²SCAN, shifted by a fit to the scale of the DFT code's r²SCAN+rVV10, and partly on a structure that a learned potential relaxed, and DFT didn't.", "The ground state's band edges weren't searched for again with spin–orbit coupling, so its gap with that may be too wide."], "on_the_method": {"known_error": "None applies, since it gives no value."}}, "run_times": {"this_property": ["The learned potential PET-OMat, first guess at the structure, which DFT may not use (32 atoms): 10 s on 4 vCPUs (Intel Xeon).", "The learned potential PET-OMat, screening and relaxations of candidate slabs, 4 runs: from 2.6 min (at most 128 atoms, 1 face) to 7.5 min (at most 128 atoms, 13 faces) on 16 vCPUs, summing to 18 min.", "r²SCAN+rVV10 relaxation in a fixed cell, 8 runs (cell with vacuum): from 39 s (32 atoms, 4 k-points, 4 steps) to 5.5 min (96 atoms, 6 k-points, 6 steps) on 16 vCPUs (Intel Xeon), summing to 16 min.", "r²SCAN+rVV10 single point, 19 runs: from 15 s (32 atoms, 18 k-points) to 13 min (96 atoms, 21 k-points, cell with vacuum) on 16 vCPUs (Intel Xeon), summing to 39 min.", "r²SCAN+rVV10 single point with band energies, 5 runs: from 10 s (32 atoms, 9 k-points, bands at 1 k-point) to 9.7 min (96 atoms, 6 k-points, bands at 17 k-points, cell with vacuum) on 16 vCPUs (Intel Xeon), summing to 22 min.", "HSE06 single point with band energies (32 atoms, 4 k-points, bands at 2 k-points): 50 s on 32 vCPUs (Intel Xeon).", "HSE06 single point, 4 runs (cell with vacuum): from 87 s (32 atoms, 4 k-points) to 6.0 min (64 atoms, 2 k-points) on 16 vCPUs (Intel Xeon), summing to 18 min.", "Together these used 31 vCPU-hours.", "These runs were for 5 cuts of its faces together."]}}